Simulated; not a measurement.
{"formula": "LaNbGa", "space_group": "P4/nmm", "property": "Bader charges", "method": {"name": "r²SCAN, with Bader's analysis of the density", "program": "our DFT code", "known_error": "In our tests on over 100 crystals, our DFT code's and VASP's mean charges of an element differed by 0.01 e in the median, and by about 0.3 e at most, in perchlorates, where our DFT code's match a calculation with all the electrons."}, "notes": ["A Bader charge is not an oxidation state: in a salt it's usually smaller, and in an alloy it also counts how the atoms share the space.", "Our own script averages the atoms' charges, and gives any maximum of the density on a bond between two like atoms of a non-metal or metalloid to those atoms.", "Electrons between the atoms, as in an electride, count as an atom's unless the density has a maximum there."], "structure": {"origin_choice": 2, "cell": {"a": 4.102, "c": 8.834}, "sites": [["La", "2c", 0.25, 0.25, 0.3325], ["Nb", "2a", 0.75, 0.25, 0], ["Ga", "2c", 0.25, 0.25, 0.7848]], "relaxed_in": "r²SCAN", "starting_structure": "a calculated one from the Alexandria database"}, "values": {"mean_charges_e": {"La": 1.21, "Nb": 0.27, "Ga": -1.48}, "mean_basin_volumes_Å3": {"La": 27.4, "Nb": 19.7, "Ga": 27.2}}, "ground_state": {"method": "r²SCAN", "program": "our DFT code", "energy_above_hull_meV_per_atom": 109, "magnetic_order": "none"}, "run_times": {"this_property": ["Our DFT code, r²SCAN single point with Bader charges (6 atoms, 576 k-points): 33 s on 4 vCPUs (Intel Xeon)."]}}